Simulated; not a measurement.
{"film": "amorphous In–Ga oxide (In:Ga = 1:2)", "defect": "one added H", "method": "Plane-wave PAW DFT in VASP 6.6.1, with the potentials In_d, Ga_d_GW, Zn, O and H, at 450 eV, in a periodic amorphous cell of about 72 metal atoms, made self-consistent at the one k-point (¼, ¼, ¼). Each run begins with a rough one in PBEsol, which in a charged cell gives a BRMIX warning, as it starts from neutral atoms. Every run is a single point at a structure that r²SCAN relaxed in our DFT code, in a cell that a learned potential had quenched. A defect's structure is a minimum from a search about one site. It needn't be the lowest there, nor its charge the stable one. The cell has one defect for about 100 O, and a uniform background cancels any charge. Its O are matched to the perfect film's by the least movement, which also names any vacant site, and a distance from the defect is from the nearest of that site and its H. r²SCAN and LAK are meta-GGAs, and HSE06 is a screened hybrid. A quadrupole coupling, as NMR sees it, is C_Q = eQV_zz/h, where V_zz is the largest principal value in size of the electric field gradient at the nucleus, with the atoms at rest and no spin. η is that tensor's asymmetry, from 0 to 1, and near 1 the sign of C_Q means little. Q is 2.85783 for ²H, −25.58 for ¹⁷O, 772 for ¹¹⁵In, 107 for ⁷¹Ga and 122 for ⁶⁷Zn, in mb (Pyykkö, Mol. Phys. 116, 1328, 2018), the last good to 8%. The cores are frozen, so their polarisation is left out. The atoms described are any H, any hydroxyl's O, the nearest metal to any H on metal and, where electrons are trapped, the nearby metal or pair of metals whose spheres gain most s electrons in r²SCAN. Beside an H, those must also match the metals that hold the electrons in our DFT code. If that leaves no O or no metal, the most changed one is added, which is that within 4 Å whose 1s level the defect moves most, up or down. In, Ga and Zn count as bonded to O within 2.65, 2.35 and 2.5 Å, and to H within 2.45, 2.2 and 2.25, and H to O within 1.3.", "film's_making": "The film is modelled by 8 cubic, periodic and stoichiometric cells of 180 atoms, with no surface and no hydrogen of their own. A learned potential cooled each from a melt, at 10 K/ps from 1,900 to 700 K, at no pressure. r²SCAN relaxed the cells to zero pressure, though a cube keeps a shear stress of about 1 GPa, and aged them: it put a vacancy (neutral, and +2) or a proton at each O, or a hydride beside each metal atom, relaxed, undid that and relaxed again, and kept any form that was over 0.04 eV lower with no O–O or metal–metal bond. A wider search can still find lower ones. A sputtered or ALD film isn't made so, and its structure may differ.", "known_errors": "Against PySCF's r²SCAN with all electrons in 11 small molecules, the gradients at In, Ga and Zn were on average 10 to 12% too small with the usual potentials, and 2 to 4% with semicore ones, which free the next s and p shells. With either they were about 4% too small at O, and 3% too large at H. In four cells of amorphous InGaZnO₄, semicore potentials raised In's by 10%, Ga's by 9% and Zn's by 4%. No value here is corrected for that. In five defects' cells with the usual potentials, a cutoff of 600 eV or four k-points moved an element's in r²SCAN by under 1% on average. No larger cell was tried, and no second code has repeated a film.", "lab_check": "Against seven measured couplings of Zn, Ga and O in crystalline oxides and hydroxides, r²SCAN's median miss was 20%, which misses our bar of 15%, LAK's 20% and HSE06's 18%. r²SCAN's were 20 to 26% too small at three Ga, 43% at the one Zn, and up to 17% too large at three O. With semicore potentials, which we tried afterwards, its median miss was 18%. We found none at In or H, or in a film.", "series": "Quadrupole couplings: added H atoms in amorphous In–Ga oxide (In:Ga = 1:2)", "cell": {"name": "cell 3, site 88, from a later search", "atoms_with_no_defect": "In24 Ga48 O108", "side_Å": 12.97, "film's_density_g/cm³": 5.82}, "charge": "−1", "hydrogen_is": "H on metal", "atoms_within_4_Å_of_the_defect_or_described_below,_by_their_numbers_in_this_cell,_xyz_in_Å": "H 180: 0.00 0.00 0.00; Ga 44: 0.97 -0.29 -1.39; In 16: 1.38 0.41 1.54; O 165: 0.10 -1.97 -1.42; Ga 50: -1.62 -1.82 -0.37; O 141: 2.38 0.58 -0.44; O 116: -1.77 1.79 -0.69; O 152: 0.48 1.23 -2.46; O 136: -2.50 -0.77 1.09; O 112: -0.35 -0.45 2.82; O 114: 2.02 -1.56 1.47; O 160: 0.40 2.22 1.93; O 121: -0.70 -2.75 0.97; Ga 46: -1.06 2.84 0.71; O 84: -2.73 -0.87 -1.63; Ga 41: -1.21 2.06 -2.42; In 13: -3.44 0.55 -0.25; In 18: 1.26 -3.25 0.41; O 88: 0.39 3.50 -0.50; Ga 48: -1.03 -2.16 2.65; O 117: 2.19 -0.65 -2.81; In 0: 2.19 2.52 -1.52; Ga 31: -1.63 0.82 3.29; O 119: -2.26 2.24 2.16", "about_this_form": ["This form came from a search for H on metal, which usually isn't the lowest at this charge: in r²SCAN a hydroxyl beside a metal–metal bond is often lower."], "nuclei": [{"nucleus": "²H of atom 180", "is": "an H on metal", "neighbours_(and_how_many_O_each_metal_has)": "Ga at 1.72 Å (4 O), In at 2.11 Å (5 O); nearest O at 2.43 and 2.49 Å", "C_Q_MHz": {"r²SCAN": 0.035, "LAK": 0.036, "HSE06": 0.037}, "η": {"r²SCAN": 0.76, "LAK": 0.76, "HSE06": 0.75}}, {"nucleus": "¹⁷O of atom 117", "is": "the most changed O within 4 Å", "neighbours_(and_how_many_O_each_metal_has)": "Ga at 1.91 Å (4 O), Ga at 2.04 Å (5 O), In at 2.20 Å (6 O)", "from_the_defect_Å": 3.63, "in_the_perfect_film": "Ga at 1.83 Å (4 O), In at 2.09 Å (6 O), Ga at 2.12 Å (5 O)", "moved_from_there_Å": 0.63, "in_the_perfect_film_in_r²SCAN": {"C_Q_MHz": 4.44, "η": 0.62}, "C_Q_MHz": {"r²SCAN": 3.89, "LAK": 3.75, "HSE06": 4.0}, "η": {"r²SCAN": 0.58, "LAK": 0.56, "HSE06": 0.6}}, {"nucleus": "⁷¹Ga of atom 44", "is": "the nearest metal to an H on metal", "neighbours": "O at 1.88, 1.91, 1.92 and 1.93 Å; H at 1.72 Å; nearest metal Ga at 2.83 Å", "from_the_defect_Å": 1.72, "in_the_perfect_film": "O at 1.82, 1.82, 1.83 and 1.91 Å; nearest metal Ga at 3.01 Å", "moved_from_there_Å": 0.39, "in_the_perfect_film_in_r²SCAN": {"C_Q_MHz": 17.5, "η": 0.93}, "C_Q_MHz": {"r²SCAN": 22.6, "LAK": 22.7, "HSE06": 23.3}, "η": {"r²SCAN": 0.34, "LAK": 0.34, "HSE06": 0.33}}], "other_atoms_within_4_Å": {"columns": "the atom (and its neighbours), its distance from the defect in Å, C_Q in MHz in the perfect film in r²SCAN, the same here in r²SCAN, LAK and HSE06, and η here in r²SCAN", "rows": ["In 16 (5 O and 1 H, was 6 O) 2.11 -262 -287 -285 -300 0.39", "O 165 (InGa3, was Ga3) 2.43 4.86 3.06 2.88 3.17 0.89", "Ga 50 (5 O) 2.46 26.3 22.5 22.7 23.1 0.88", "O 141 (In3Ga, was In2Ga) 2.49 4.35 -0.75 -0.72 0.73 0.72", "O 116 (InGa2) 2.61 4.47 5.24 5.00 5.38 0.71", "O 152 (InGa3) 2.80 2.62 1.36 1.28 1.41 0.69", "O 136 (InGa2) 2.83 3.77 4.04 3.83 4.18 0.48", "O 112 (InGa2) 2.88 5.44 5.44 5.15 5.62 0.31", "O 114 (In2Ga) 2.94 4.34 3.99 3.67 4.23 0.29", "O 160 (In2Ga) 2.97 6.01 5.72 5.47 5.89 0.64", "O 121 (InGa2) 3.00 4.32 4.07 3.77 4.27 0.45", "Ga 46 (5 O) 3.12 13.5 15.4 15.5 15.9 0.34", "O 84 (InGa2) 3.29 3.38 2.94 2.73 3.10 0.11", "Ga 41 (4 O) 3.40 22.1 16.2 16.3 16.8 0.40", "In 13 (5 O) 3.49 -285 -286 -283 -303 0.73", "In 18 (6 O, was 5 O) 3.51 -130 -147 -147 -156 0.61", "O 88 (In3Ga) 3.56 -2.29 -2.26 -2.24 -2.23 0.65", "Ga 48 (4 O) 3.57 20.2 20.8 20.9 21.3 0.44", "In 0 (6 O) 3.66 -121 -167 -165 -176 0.41", "Ga 31 (4 O) 3.76 -12.8 12.0 11.9 12.3 0.93", "O 119 (Ga3) 3.85 5.53 5.92 5.59 6.15 0.21"]}, "run_times": ["r²SCAN ground state, with core levels and field gradients, in VASP, 2 runs (180 to 181 atoms): 730 to 1,068 s each on 16 vCPUs (Intel Xeon).", "LAK ground state, with core levels and field gradients, in VASP (181 atoms): 861 s on 16 vCPUs (Intel Xeon).", "HSE06 ground state, with core levels and field gradients, in VASP (181 atoms): 4,626 s on 16 vCPUs (AMD EPYC)."]}